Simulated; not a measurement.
{"formula": "Na2TlYCl6", "space_group": "R-3", "property": "band gap", "method": {"name": "HSE06, without phonons or spin–orbit coupling, but for the values that name the coupling", "program": "dft", "known_error": "In our tests on ten halides of Tl or Pb, HSE06 without spin–orbit coupling missed the measured gap by 0.3 eV on average, either way."}, "notes": ["The change that spin–orbit coupling makes to the gap is from HSE06 made self-consistent with it.", "In our tests on five halides of Tl or Pb, HSE06's gap with the coupling was 0.4 to 1.0 eV narrower than the measured one.", "Coordinates of k are in the reciprocal axes of the conventional cell."], "values": {"band_gap_eV": 5.44, "gap_type": "indirect", "valence_top_at": "zone-boundary point k = (0, 0, 1.5)", "conduction_bottom_at": "zone-boundary point k = (0.5, 0, 0.5)", "least_direct_gap_eV": 5.52, "least_direct_gap_at": "zone-boundary point k = (0, 0, 1.5)", "band_gap_with_spin_orbit_eV": 5.1, "gap_type_with_spin_orbit": "direct, or nearly so", "least_direct_gap_with_spin_orbit_eV": 5.1}, "structure": {"cell": {"a": 7.261, "c": 19.164}, "sites": [["Na", "6c", 0, 0, 0.3093], ["Tl", "3a", 0, 0, 0], ["Y", "3b", 0, 0, 0.5], ["Cl", "18f", 0.0236, 0.2995, 0.4164]], "relaxed_in": "r²SCAN+rVV10", "starting_structure": "a calculated one, made by putting other elements into a structure from the Materials Project or the Crystallography Open Database and relaxing it with the learned potential PET-OMat"}, "ground_state": {"method": "r²SCAN+rVV10", "program": "dft", "energy_above_hull_meV_per_atom": 54, "band_gap_eV": 4.77, "band_gap_with_spin_orbit_eV": 4.45, "magnetic_order": "none"}, "run_times": {"this_property": ["HSE06 single point with band energies, 2 runs (10 atoms): 12 s (16 k-points, bands at 2 k-points) and 20 s (25 k-points, bands at 3 k-points) on 16 vCPUs (Intel Xeon).", "HSE06+SOC single point with band energies (10 atoms, 16 k-points, bands at 2 k-points): 2.3 min on 16 vCPUs (Intel Xeon).", "Together these used 45 vCPU-minutes."]}}